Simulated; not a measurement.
{"formula": "ErPtGe", "space_group": "Pnma", "property": "electric field gradients and quadrupole couplings", "method": {"name": "r²SCAN", "program": "our DFT code", "known_error": "These runs use's own PAW data, which differ from the ground state's."}, "notes": ["The gradients are for atoms at rest. Vzz is the tensor's principal value of largest size. A coupling is the size of eQVzz/h, for the isotope's tabulated quadrupole moment Q (Stone, IAEA, INDC(NDS)-0833, 2021).", "Spin–orbit coupling is left out, which can move the gradients at and beside Pt. In our tests it moved some heavy elements' by next to nothing, and Bi's in Bi₂Se₃ by over half.", "We haven't compared a gradient at Pt with measurement, so the known error doesn't cover it.", "In our tests on five metals of lanthanides with 4f in the core, each relaxed in both codes, our DFT code's and VASP's gradients at atoms other than the lanthanide and Pt differed by up to a quarter, and small ones and their asymmetries by more.", "Any hyperfine field from the 4f moments of Er is left out.", "The remaining notes are on the crystal's structure and ground state.", "Er is calculated as trivalent, with its 4f electrons held in the core, so their moment and levels are left out. Its PAW file is pslibrary's, regenerated with an added f projector that was set by agreement with VASP.", "The ground state's values with spin–orbit coupling are our DFT code's without it, plus the changes that VASP finds in r²SCAN, since our DFT code can't add it with our PAW files that hold 4f electrons in the core."], "caution": "Some of these results are doubtful; see the notes after them.", "structure": {"cell": {"a": 6.947, "b": 4.325, "c": 7.538}, "sites": [["Er", "4c", 0.0033, 0.25, 0.2043], ["Pt", "4c", 0.2947, 0.25, 0.9164], ["Ge", "4c", 0.1901, 0.25, 0.5896]], "relaxed_in": "r²SCAN", "starting_structure": "a calculated one from the Materials Project"}, "values": {"sites": {"Er": {"Vzz_1e21_V_per_m2": null}, "Pt": {"Vzz_1e21_V_per_m2": 15.1, "asymmetry": 0.2, "Vzz_axis": "towards a neighbouring Ge"}, "Ge": {"Vzz_1e21_V_per_m2": 6.99, "asymmetry": 0.15, "isotope": "73Ge", "quadrupole_coupling_size_MHz": 33.1, "highest_NQR_line_MHz": 5.51}}}, "ground_state": {"method": "r²SCAN", "program": "our DFT code", "energy_above_hull_meV_per_atom": 0, "magnetic_order_without_4f_moments": "none"}, "notes_on_the_results": {"notes": ["In 10²¹ V/m², Vzz comes out as +1.74 (asymmetry 0.11) at Er. That isn't given as a value, since the 4f electrons are frozen as a round shell, which leaves out their own gradient.", "By Löwdin's projections in our DFT code, Pt's d orbitals hold 8.94 electrons, and dxy + dx²−y² − (dxz + dyz)/2 − dz² is −0.05, with z along the axis of Vzz. These counts move charge from anions to cations, so they compare only between sites with like neighbours, and to about 0.03 electron. A positive imbalance makes Vzz more positive, but uneven p orbitals, which aren't counted, often outweigh it.", "The gradient at Pt is what is left of large parts that cancel.", "At Ge, a coarser mesh of k-points may change the gradient by up to a quarter, or by 0.04 × 10²¹ V/m² where it is small."]}, "run_times": {"this_property": ["Our DFT code, r²SCAN single point with electric field gradients (12 atoms, 840 k-points): 2.2 min on 4 vCPUs (Intel Xeon).", "Our DFT code, r²SCAN single point with electric field gradients on a coarser k-mesh as a check (12 atoms, 400 k-points): 25 s on 4 vCPUs (Intel Xeon).", "Our DFT code, r²SCAN single point (12 atoms, 400 k-points): 16 s on 16 vCPUs (AMD EPYC).", "Together these used 15 vCPU-minutes."]}}